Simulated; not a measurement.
{"formula": "Lu4Sc2C3S3", "space_group": "C2/c", "property": "refractive index and optical absorption", "method": {"name": "r²SCAN by independent particles, moved to HSE06's gap, without excitons, local fields, phonons or spin–orbit coupling", "program": "dft", "known_error": "In our tests on 54 crystals with direct gaps over 1.2 eV, it missed the refractive index measured below the gap by 3% on average, while Abbe numbers were about a quarter too high, and absorption near the edge was often only half the measured."}, "notes": ["Coordinates of k are in the reciprocal axes of the conventional cell."], "caution": "The crystal's structure or ground state is in some doubt; see the notes after the results.", "structure": {"cell": {"a": 10.644, "b": 6.144, "c": 12.816, "beta": 106.04}, "sites": [["Lu", "8f", 0.1182, 0.084, 0.1044], ["Lu", "8f", 0.2155, 0.0827, 0.3956], ["Sc", "8f", 0.0496, 0.4174, 0.9008], ["C", "4c", 0.25, 0.25, 0], ["C", "8f", 0.081, 0.257, 0.5], ["S", "4e", 0, 0.9082, 0.25], ["S", "8f", 0.1626, 0.4208, 0.2502]], "relaxed_in": "r²SCAN", "starting_structure": "a calculated one from the Open Quantum Materials Database"}, "values": {"refractive_index_at_long_wavelengths": 3.38, "electronic_permittivity": 11.5, "refractive_index_at_589_nm": 3.38, "refractive_index_at_589_nm_by_polarisation": {"along a": 3.28, "along b": 3.29, "perpendicular to the ab plane": 3.64}, "birefringence_at_long_wavelengths": 0.396, "birefringence_at_589_nm": 0.354, "abbe_number": null, "onset_of_direct_absorption_at_1_per_μm_eV": 1.09, "onset_above_band_gap_eV": 0.61, "onset_of_direct_absorption_at_10_per_μm_eV": 1.25, "direct_absorption_at_589_nm_per_μm": 18, "efficiency_of_an_ideal_solar_cell_0.5_μm_thick_by_direct_absorption_percent": 8.9}, "ground_state": {"method": "r²SCAN", "program": "dft", "energy_above_hull_meV_per_atom": 23, "magnetic_order": "none"}, "notes_on_the_results": {"notes": ["Every transition is moved up by 0.45 eV, which makes the least direct gap 1.09 eV, as in HSE06. The band gap in HSE06 is 0.48 eV, and without phonons nothing is absorbed between the two.", "The transition across r²SCAN's least direct gap, at the zone-boundary point k = (1, 0, 0), is allowed: its Kane energy 2|p|²/m is 1.85 eV, as a mean over polarisations.", "Some polarisation reaches 1 per μm at 1.09 eV, and at 1.61 eV all of them do, a spread of 0.52 eV. The first polarisation lies along a and the last perpendicular to the ab plane, 90° apart.", "Up to 8 eV, the mean ε₂, smoothed by 0.1 eV, has a peak of 11 at 3.2 eV.", "Light of 589 nm lies above the direct gap, so the index there is the real part of a complex one, which we haven't tested and which can change fast with the wavelength. The mean index doesn't rise from 656 nm to 486, where it is 3.39 and 3.38, so it has no Abbe number.", "Sunlight (AM1.5G) offers 66.8 mA/cm² above the band gap of 0.48 eV, of which a film 500 nm thick on a mirror, with no reflection at its front, absorbs 44.3 by direct transitions. With only the radiative loss of a perfect absorber with that gap, a film's efficiency would be 8.9%. With so indirect a gap a real film also absorbs with a phonon's help, as silicon does, and could be far more efficient.", "The onsets share the error of HSE06's gap. In our tests on 27 semiconductors to which it gave under 1 eV, HSE06 missed the measured gap by 0.2 eV on average.", "The remaining notes are on the crystal's structure and ground state.", "In r²SCAN, a gap as narrow as this crystal's is often half the real one, or less."]}, "run_times": {"this_property": ["HSE06 single point with band energies (24 atoms, 50 k-points, bands at 5 k-points): 62 s on 32 vCPUs (Intel Xeon).", "r²SCAN single point with independent-particle optics (24 atoms, 144 k-points, 294 bands, k·p interpolation between the k-points): 72 s on 16 vCPUs (AMD EPYC).", "r²SCAN single point with independent-particle optics (24 atoms, 144 k-points, 1 k-point for the optics, 93 empty bands): 41 s on 16 vCPUs (Intel Xeon).", "Together these used 63 vCPU-minutes."]}}